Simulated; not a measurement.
{"formula": "Mg2SiSe4", "space_group": "Pnma", "property": "electric field gradients and quadrupole couplings", "method": {"name": "r²SCAN", "program": "dft", "known_error": "In our tests on 74 crystals, 83 quadrupole couplings of various elements lay typically 10% from the measured ones, and within 25% four times in five, though small ones can be far off."}, "notes": ["The gradients are for atoms at rest. Vzz is the tensor's principal value of largest size. A coupling is the size of eQVzz/h, for the isotope's tabulated quadrupole moment Q (Stone, IAEA, INDC(NDS)-0833, 2021). A site's number counts its element's sites in the structure's order.", "The remaining notes are on the crystal's structure and ground state.", "The gap in r²SCAN is typically 20 to 30% too narrow, by our tests."], "caution": "Some of these results are doubtful; see the notes after them.", "structure": {"cell": {"a": 13.405, "b": 7.831, "c": 6.254}, "sites": [["Mg", "4a", 0, 0, 0], ["Mg", "4c", 0.2318, 0.25, 0.4939], ["Si", "4c", 0.4111, 0.25, 0.9045], ["Se", "4c", 0.0677, 0.25, 0.7431], ["Se", "4c", 0.4076, 0.25, 0.2646], ["Se", "8d", 0.1673, 0.5212, 0.2491]], "relaxed_in": "r²SCAN", "starting_structure": "a calculated one from the Materials Project"}, "values": {"sites": {"Mg1": {"Vzz_1e21_V_per_m2": 0.44, "asymmetry": 0.85, "Vzz_axis": "at 83° to its shortest bond (to Se)", "isotope": "25Mg", "quadrupole_coupling_size_MHz": 2.1, "highest_NQR_line_MHz": 0.57}, "Mg2": {"Vzz_1e21_V_per_m2": 0.23, "asymmetry": 0.26, "Vzz_axis": "at 77° to its shortest bond (to Se)", "isotope": "25Mg", "quadrupole_coupling_size_MHz": 1.1, "highest_NQR_line_MHz": 0.327}, "Si": {"Vzz_1e21_V_per_m2": -0.58, "asymmetry": 0.24}, "Se1": {"Vzz_1e21_V_per_m2": 26.4, "asymmetry": 0.37}, "Se2": {"Vzz_1e21_V_per_m2": 29.4, "asymmetry": 0.19}, "Se3": {"Vzz_1e21_V_per_m2": 26.2, "asymmetry": 0.21}}}, "ground_state": {"method": "r²SCAN", "program": "dft", "energy_above_hull_meV_per_atom": 0, "magnetic_order": "none"}, "notes_on_the_results": {"notes": ["Where the asymmetry is near 1, Vzz's sign and axis say little."]}, "run_times": {"this_property": ["r²SCAN single point with electric field gradients (28 atoms, 72 k-points): 17 s on 16 vCPUs (AMD EPYC)."]}}